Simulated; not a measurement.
{"material": "Mg₂La on GaN(000-1)", "family": "contacts to nitride semiconductors", "design": {"semiconductor": "GaN", "face": "(000-1)", "contact": "Mg2La"}, "name": "Mg₂La on GaN(000-1)", "semiconductor": "GaN", "semiconductor_face": "(000-1)", "contact": "Mg2La", "contact_structure": "relaxed from COD 2206344", "contact_space_group": "Fd-3m", "spin": "none, so any magnetic order is left out", "terminating_element": null, "segregated_element": null, "method": "Periodic cells of alternating semiconductor and contact, each with two interfaces and its own orientation of the contact, which takes the strain. The learned potential PET-MAD chose each cell's endings and arrangement. Our DFT code then relaxed all but the semiconductor's middle in r²SCAN (PAW, 480 eV). A barrier joins r²SCAN's Fermi level to the bulk's HSE06 band edges through the electrostatic potential in that middle, with spin–orbit coupling in the valence edge. It is the named face's, and the interface energy is the mean of that face's and the opposite one's. The interface energy is against the bulk semiconductor and the strained contact, whose strain energy is the learned potential's, at the chemical potentials given, which are in the middle of any range that is left free, and against the pure element for any added atoms. That with no reservoir has each cell at the potentials that favour it least, of those that the two crystals allow. A relaxation has settled once its forces are under 0.12 eV/Å and the next step promises under 0.03 eV, or once they are under 0.35 eV/Å and two steps have gained under 0.03 eV.", "check_against_measurements": {"summary": "This method failed its comparison with measurements on such contacts. Against published electron barriers of 13 contacts on GaN and AlN, it was 1.16 eV off (root mean square), though studies of n-type and p-type layers differ by more than that among themselves. Within one study, the difference between two contacts was 1.00 eV off, which is worse than the 0.42 eV of predicting none. AlGaN₂, BN, most compounds and interface energies are unchecked. That comparison came before the search was made to favour stoichiometric faces, and a rerun of most of its cases was still worse than predicting none. The calculated gaps of GaN and AlN are 3.15 and 5.61 eV, against a measured 3.43 (Liu et al., MRS Proceedings) and 6.02 (Physical Review B 82, 075208, 2010). So these values are this method's, and aren't known to be a real contact's.", "properties": {}}, "notes": ["on this polar face the barrier is rough, as the potential's slope in the semiconductor's middle is followed in a straight line to the face", "every interface is clean and at 0 K; the search lets the outer 3 to 4 Å of each crystal mix, which for a reactive metal can take up most or all of the contact, as that may be only 11 Å thick", "the search is short and can miss the lowest arrangement, and the barriers have no image lowering or band bending", "the k-mesh is shifted to leave out the zone's centre, so states at a band's very edge aren't sampled; a negative barrier means that the Fermi level lies in the band, and its size is rough", "VASP supplied the band edges' small steps from the k-mesh to the true extrema, and the spin–orbit shift", "in choosing the cells, any more or less N than a stoichiometric face has was priced at whichever end of the semiconductor's range of chemical potentials favours it least", "the search could add or remove outer atoms, so the element that meets the contact needn't be the one that usually ends this face"], "caution": "Some of these results are doubtful; see the notes after them.", "electron_barrier_eV": 0.35, "hole_barrier_eV": 2.8, "hse06_band_gap_eV": 3.15, "interface_energy_J_per_m2": -0.33, "interface_energy_with_no_reservoir_J_per_m2": 0.2, "values_are": "means over the cells", "cells_without_a_result": 0, "barrier_standard_error_eV": 0.27, "barrier_standard_error_is": "from the 0.27 eV by which such a contact's cells usually scatter", "chemical_potentials_against_the_elements_eV": {"Ga": -0.65, "N": -0.65, "Mg": -0.12, "La": -0.23}, "cells": [{"contact_face": "(111)", "contact_strains_percent": [2.6, 2.6], "area_angstrom2": 35.2, "formula": "Ga36La6Mg9N39", "electron_barrier_eV": 0.35, "hole_barrier_eV": 2.8, "interface_energy_J_per_m2": -0.33, "rough_electron_barrier_at_the_opposite_face_eV": 0.35, "k_mesh": [6, 6, 1], "largest_force_eV_per_angstrom": 0.179, "relaxation_settled": true, "thickest_mixed_layer_angstrom": 1.0, "contact_atoms": 15, "contact_atoms_over_3.6_angstrom_from_the_semiconductors": 8, "structure_from_the_learned_potential": {"lattice_angstrom": [[6.377, 0.0, 0.0], [3.188, 5.523, 0.0], [0.671, -3.496, 37.576]], "species": ["Mg", "Mg", "Mg", "La", "Mg", "N", "N", "La", "Ga", "Ga", "N", "N", "Ga", "N", "N", "Ga", "Ga", "Ga", "N", "N", "N", "N", "Ga", "Ga", "Ga", "Ga", "Ga", "Ga", "N", "N", "N", "N", "Ga", "Ga", "Ga", "Ga", "N", "N", "N", "N", "Ga", "Ga", "Ga", "Ga", "N", "N", "N", "N", "Ga", "Ga", "Ga", "Ga", "N", "N", "N", "N", "Ga", "Ga", "Ga", "Ga", "N", "N", "N", "N", "Ga", "Ga", "Ga", "Ga", "N", "N", "N", "N", "Ga", "Ga", "Ga", "Ga", "N", "N", "N", "N", "La", "Mg", "La", "N", "Mg", "Mg", "La", "Mg", "Mg", "La"], "cartesian_positions_angstrom": [[2.968, 3.253, -16.756], [4.563, 0.446, -16.543], [1.373, 0.452, -16.633], [6.157, 3.195, -14.629], [2.989, 1.706, -13.876], [4.445, 3.003, -13.179], [7.868, 2.946, -13.182], [2.957, 4.879, -13.164], [4.527, 2.427, -11.317], [7.708, 2.423, -11.319], [4.548, 0.454, -11.314], [1.224, 0.463, -11.231], [2.898, -0.352, -10.737], [2.931, 3.249, -10.394], [6.122, 3.175, -10.502], [6.04, -0.236, -10.293], [6.121, 3.31, -8.551], [3.003, 3.295, -8.423], [6.081, 5.298, -8.772], [2.902, 5.309, -8.268], [4.601, 2.543, -7.595], [1.374, 2.544, -7.629], [1.385, 0.682, -8.124], [4.336, 0.524, -7.705], [-0.0, -0.013, -5.23], [1.515, 2.737, -5.625], [3.281, -0.008, -5.598], [4.772, 2.772, -5.619], [4.832, 0.979, -4.82], [6.351, 3.677, -4.919], [1.626, 0.904, -4.928], [3.141, 3.645, -4.97], [4.783, 0.92, -2.917], [6.377, 3.682, -2.917], [1.594, 0.92, -2.917], [3.188, 3.682, -2.917], [0.0, 0.0, -2.277], [1.594, 2.761, -2.277], [3.188, 0.0, -2.277], [4.783, 2.761, -2.277], [0.0, 0.0, -0.32], [1.594, 2.761, -0.32], [3.188, 0.0, -0.32], [4.783, 2.761, -0.32], [4.783, 0.92, 0.32], [6.377, 3.682, 0.32], [1.594, 0.92, 0.32], [3.188, 3.682, 0.32], [4.783, 0.92, 2.277], [6.377, 3.682, 2.277], [1.594, 0.92, 2.277], [3.188, 3.682, 2.277], [0.0, 0.0, 2.917], [1.594, 2.761, 2.917], [3.188, 0.0, 2.917], [4.783, 2.761, 2.917], [0.001, 0.003, 4.867], [1.594, 2.765, 4.863], [3.19, 0.002, 4.862], [4.784, 2.766, 4.863], [4.78, 0.925, 5.51], [6.378, 3.685, 5.517], [1.597, 0.924, 5.51], [3.188, 3.682, 5.511], [6.38, 3.688, 7.459], [1.607, 0.93, 7.449], [4.771, 0.932, 7.447], [3.186, 3.672, 7.451], [4.784, 2.766, 8.114], [1.592, 2.761, 8.12], [3.19, 0.006, 8.126], [-0.001, 0.005, 8.062], [4.818, 2.797, 10.049], [6.383, 5.497, 10.068], [-0.005, 0.01, 9.955], [7.939, 2.782, 10.064], [6.38, 3.688, 10.745], [3.174, 3.697, 10.768], [4.805, 0.926, 10.808], [1.585, 0.915, 10.815], [3.298, 1.89, 12.547], [6.416, 3.691, 12.825], [3.327, 5.47, 12.826], [4.496, 3.64, 13.575], [1.504, 1.628, 15.846], [4.647, -0.181, 15.844], [1.703, -2.1, 15.739], [3.512, 1.487, 18.332], [3.797, -2.086, 18.48], [6.757, -0.251, 18.821]]}, "structure_relaxed_in_r2scan": {"lattice_angstrom": [[6.377, 0.0, 0.0], [3.188, 5.523, 0.0], [0.641, -3.421, 37.327]], "species": ["Mg", "Mg", "Mg", "La", "Mg", "N", "N", "La", "Ga", "Ga", "N", "N", "Ga", "N", "N", "Ga", "Ga", "Ga", "N", "N", "N", "N", "Ga", "Ga", "Ga", "Ga", "Ga", "Ga", "N", "N", "N", "N", "Ga", "Ga", "Ga", "Ga", "N", "N", "N", "N", "Ga", "Ga", "Ga", "Ga", "N", "N", "N", "N", "Ga", "Ga", "Ga", "Ga", "N", "N", "N", "N", "Ga", "Ga", "Ga", "Ga", "N", "N", "N", "N", "Ga", "Ga", "Ga", "Ga", "N", "N", "N", "N", "Ga", "Ga", "Ga", "Ga", "N", "N", "N", "N", "La", "Mg", "La", "N", "Mg", "Mg", "La", "Mg", "Mg", "La"], "cartesian_positions_angstrom": [[3.011, 3.005, -16.39], [4.614, 0.224, -16.241], [1.421, 0.22, -16.416], [6.274, 2.937, -14.2], [3.123, 1.35, -13.326], [4.585, 2.783, -12.706], [7.985, 2.716, -12.712], [3.052, 4.469, -13.123], [4.747, 2.746, -10.792], [7.89, 2.723, -10.785], [4.693, 0.932, -10.049], [1.603, 0.92, -10.041], [3.148, -0.059, -10.947], [3.128, 3.658, -10.075], [6.325, 3.661, -10.099], [6.334, 0.035, -10.284], [6.336, 3.677, -8.157], [3.145, 3.646, -8.091], [6.342, 5.5, -7.449], [3.151, 5.519, -7.505], [4.749, 2.765, -7.461], [1.548, 2.762, -7.46], [1.596, 0.928, -8.08], [4.706, 0.932, -8.084], [-0.019, -0.001, -5.523], [1.571, 2.762, -5.506], [3.17, -0.009, -5.5], [4.767, 2.764, -5.507], [4.768, 0.919, -4.878], [6.359, 3.678, -4.866], [1.575, 0.918, -4.878], [3.17, 3.683, -4.878], [4.783, 0.92, -2.917], [6.377, 3.682, -2.917], [1.594, 0.92, -2.917], [3.188, 3.682, -2.917], [0.0, 0.0, -2.277], [1.594, 2.761, -2.277], [3.188, 0.0, -2.277], [4.783, 2.761, -2.277], [0.0, 0.0, -0.32], [1.594, 2.761, -0.32], [3.188, 0.0, -0.32], [4.783, 2.761, -0.32], [4.783, 0.92, 0.32], [6.377, 3.682, 0.32], [1.594, 0.92, 0.32], [3.188, 3.682, 0.32], [4.783, 0.92, 2.277], [6.377, 3.682, 2.277], [1.594, 0.92, 2.277], [3.188, 3.682, 2.277], [0.0, 0.0, 2.917], [1.594, 2.761, 2.917], [3.188, 0.0, 2.917], [4.783, 2.761, 2.917], [0.002, 0.004, 4.87], [1.596, 2.766, 4.867], [3.19, 0.004, 4.865], [4.785, 2.767, 4.867], [4.782, 0.926, 5.506], [6.379, 3.687, 5.512], [1.598, 0.926, 5.508], [3.19, 3.684, 5.508], [6.379, 3.688, 7.464], [1.605, 0.932, 7.457], [4.768, 0.933, 7.454], [3.185, 3.674, 7.458], [4.784, 2.768, 8.102], [1.592, 2.764, 8.111], [3.187, 0.006, 8.117], [-0.003, 0.008, 8.057], [4.821, 2.799, 10.058], [6.38, 5.502, 10.082], [-0.012, 0.015, 9.962], [7.949, 2.782, 10.077], [6.386, 3.688, 10.75], [3.189, 3.7, 10.746], [4.799, 0.935, 10.776], [1.58, 0.918, 10.786], [3.324, 1.889, 12.609], [6.463, 3.739, 12.854], [3.376, 5.449, 12.84], [4.505, 3.624, 13.614], [1.489, 1.598, 15.816], [4.68, -0.215, 15.82], [1.698, -2.051, 15.786], [3.502, 1.307, 18.392], [3.924, -2.274, 18.439], [6.764, -0.35, 18.899]]}}], "notes_on_the_results": {"notes": ["in cell 1 the two interfaces together hold much more N than the semiconductor's formula gives, as the search could add and remove atoms; a real contact with less N to draw on could have another barrier", "a negative interface energy may mean that the two crystals gain by reacting, or may come from where a free chemical potential was put in its range. The barrier is that of the arrangements found, and another search could give a different one", "the search could add or remove atoms at the chemical potentials given, as if from a reservoir, and the interface energy includes what that gained; had the two crystals been their only source, with pure elements left over, the same cells would give 0.20 J/m², or less if those elements reacted in turn"]}, "run_times": ["structure search with the learned potential PET-MAD (90 atoms): 430 s on 16 vCPUs (AMD EPYC).", "r²SCAN relaxation in our DFT code (90 atoms): 195 s on 16 vCPUs (AMD EPYC).", "r²SCAN single point in our DFT code (90 atoms): 346 s on 16 vCPUs (AMD EPYC)."]}